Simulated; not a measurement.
{"subject": "Si₃Ge with Sn on 12.5% of the Ge sites (1.5×10²¹ cm⁻³)", "series": ["Dopants on 12.5% of the Ge sites of Si₃Ge (1.5×10²¹ cm⁻³)", "Sn on Ge in Si₃Ge"], "host": {"name": "Si₃Ge", "space_group": "P-4m2", "conventional_vectors_ang": {"a": [0.0, -3.886, 0.0], "b": [3.886, 0.0, 0.0], "c": [0.0, 0.0, 5.493]}, "about": "Its lattice was relaxed beforehand in our DFT code, with r²SCAN. It's an ordered model of an alloy whose real crystals are usually disordered.", "conduction_edge_at": "M", "valence_edge_at": "Γ"}, "cell": {"about": "One neutral dopant in a periodic cell with the undoped lattice, so the dopants form an ordered array, all of them substitutional, with no pairs, clusters or compensating defects. It doesn't show whether so much can be dissolved, or how much of it would be active in a real sample. In particular, one neutral dopant can't form a negative DX centre by taking another's electron.", "formula": "Ge7Si24Sn", "nearest_dopants_apart_ang": 9.5, "vectors_ang": [[0.0, 7.771, 5.493], [7.771, 0.0, -5.493], [0.0, 7.771, -5.493]]}, "structure": {"method": "r²SCAN in VASP 6.6.1 (our patched build), on a k-mesh of 3×3×3, through Γ, with our own optimiser. PBEsol first relaxed 6 starts with no symmetry in a cell of 64 atoms: the dopant on its site, with its neighbours moved out or in, with a bond broken in either of two ways, and shaken. r²SCAN then relaxed the lowest few there, each with the symmetry that it nearly had, and the best once more with no symmetry and a bond stretched. The lowest, and up to three others that might be lower at this concentration, were then relaxed in this cell. A form with less symmetry is taken only if it's lower by about 0.03 eV. In r²SCAN, a dopant whose valence differs from the replaced atom's began with a moment, and unless one is given lost it, or was lower without it. A hybrid's own relaxation, which wasn't run, might trap a carrier that this leaves free.", "site": "Ge site, beside 4 Si", "point_group": "-42m", "keeps_the_site's_symmetry": true, "dopant's_move_ang": 0.0, "bonds_ang": ["Si 2.528", "Si 2.528", "Si 2.528", "Si 2.528"], "the_replaced_atom's_bonds_ang": ["Si 2.396", "Si 2.396", "Si 2.396", "Si 2.396"], "atoms_near_the_dopant_ang": ["Sn 0.000 0.000 0.000", "Si 0.000 2.050 1.479", "Si -2.050 0.000 -1.479", "Si 2.050 0.000 -1.479", "Si 0.000 -2.050 1.479", "Si -1.959 -1.955 -2.769", "Ge 0.000 3.915 -0.002", "Ge 3.915 0.000 0.002", "Si -1.959 1.955 -2.769", "Si -1.955 -1.959 2.769", "Ge 0.000 -3.915 -0.002", "Ge -3.915 0.000 0.002", "Si -1.955 1.959 2.769", "Si 1.955 1.959 2.769", "Si 1.959 -1.955 -2.769", "Si 1.959 1.955 -2.769", "Si 1.955 -1.959 2.769"]}, "lattice_strain": {"method": "r²SCAN in VASP 6.6.1 (our patched build): the doped cell's stress, less the undoped cell's and corrected for the plane waves' cutoff and the forces left on its atoms, over the host's stiffness. This is the strain that would free the cell, to first order, averaged over the dopant's orientations. It includes the free carriers' own effect. The bands below are at the undoped lattice, and the gap's further change is the undoped host's under this strain, in r²SCAN.", "known_error": "Against measured lattices, for 17 dopants in Si, Ge, diamond, GaAs, GaSb and two oxides, the median error in the strain over the dopants' density was 0.25 Å³, or 9%, with every sign right, which passed our check. In those oxides, Nb's in SrTiO₃ was 1% too large, and Sn's in In₂O₃ 37% too small. It has no layered host.", "mean_linear_strain_percent": 0.506, "by_axis_percent": {"across c": 0.496, "along c": 0.525}, "linear_strain_over_the_dopants'_density_ang3": 3.35, "gap's_further_change_eV": 0.029}, "bands": {"method": "Each method is a self-consistent run in VASP 6.6.1 (our patched build) on the structure above, with a Gaussian smearing of 0.08 eV and no spin–orbit coupling. Our own script unfolds its orbitals by projecting them on the host's Bloch states. A doped cell's band edge is where most of the weight of the host's edge state has gone, so the dopant's own states may lie in the gap beyond it. Where the dopant splits degenerate states, an edge or valley is the mean of those that fold onto one k-point of the cell. Changes are from the same cell with no dopant, and an edge's own shift is against the mean potential at the cores of the host's atoms beyond the dopant's neighbours. A share on an atom is that of the weight within all the atoms' spheres. Carriers count as free where over half of their orbital (or 35%, if that gives a whole number of them) lies on the host's few states nearest the edge, or nearly all on its nearest dozen, and the edge itself holds some. Two filled orbitals that share one such state evenly count as one. The plane waves reach 330 eV, with the PAW files Ge_GW, Si_GW and Sn_d. The array folds host states near the conduction edge onto each other, and the dopant's self-consistent potential mixes them. The scattering potential is the root-mean-square matrix element between those that first become nearly level, about 0.20 eV from the edge and 1.14 Å⁻¹ apart, times the cell's volume. Where a second band is nearly level at the same wavevector, the mean includes the element with it too, which may be zero by symmetry. In the Born approximation the rate of scattering between them goes as its square. It isn't a mobility, and says nothing of scattering between other states. It's left out where the dopant mixes them strongly with further levels.", "known_error": "For 11 isovalent dopants in tetrahedral hosts and In₂O₃, HSE06's change of gap, with the lattice free, always had the measured sign, and a median error of 0.02 eV, or 18% (15 to 34% in the meta-GGAs). It missed our check on the differences between one host's dopants. In our tests on F in ZnO and Al in Si, a cutoff of 620 eV with finer grids moved the meta-GGAs' change of gap, Fermi level and mass by at most 1%. For Al in 54 atoms of Si, a finer k-mesh moved HSE06's by 3%, 1% and under 1%. The array's shape matters. For 147 dopants in two shapes of cell, scaled to one concentration, r²SCAN's change of gap differed by a median of 0.012 eV (28% of it), and for one in ten by over 0.04 eV, or more than its own size.", "HSE06, a screened hybrid": {"k_mesh": "2×2×2, shifted off Γ", "spin": "It was run without spin.", "outcome": "It gives no free carriers.", "undoped_gap_eV": 0.905, "gap_change_eV": -0.075, "conduction_edge": {"shift_eV": -0.02, "weight_kept_percent": 98, "on_the_dopant_percent": 6.7}, "valence_edge": {"shift_eV": 0.055, "weight_kept_percent": 97, "on_the_dopant_percent": 7.0}, "gap_between_the_cell's_filled_and_empty_bands_at_the_k_points_run_eV": 0.831, "next_valleys": [{"band": "conduction", "at": "0.33 of the way from Γ to Z", "from_the_edge_when_undoped_eV": 0.18, "change_eV": 0.023}], "conduction_band_at_the_level_that_one_electron_for_each_dopant_would_reach": {"slope_over_the_undoped_band's": 1.0, "at_each_pair_of_k_points": [1.0, 1.0, 1.0, 1.0], "with_only_the_seven_nearest_put_down_to_the_array": 1.0, "with_the_array's_own_slowing": 0.99, "weight_kept_percent": 98, "on_the_dopant_percent": 4.9, "mostly_in_its_shell": "p", "on_the_replaced_atom_when_undoped_percent": 4.4}, "scattering_potential_for_electrons_eV_ang3": 8.0}, "r²SCAN, a meta-GGA": {"k_mesh": "6×6×6, shifted off Γ", "spin": "It was run without spin.", "outcome": "It gives no free carriers.", "undoped_gap_eV": 0.553, "gap_change_eV": -0.071, "conduction_edge": {"shift_eV": -0.016, "weight_kept_percent": 98, "on_the_dopant_percent": 6.0}, "valence_edge": {"shift_eV": 0.054, "weight_kept_percent": 97, "on_the_dopant_percent": 7.0}, "gap_between_the_cell's_filled_and_empty_bands_at_the_k_points_run_eV": 0.482, "next_valleys": [{"band": "conduction", "at": "0.33 of the way from Γ to Z", "from_the_edge_when_undoped_eV": 0.189, "change_eV": 0.021}], "conduction_band_at_the_level_that_one_electron_for_each_dopant_would_reach": {"slope_over_the_undoped_band's": 1.0, "at_each_pair_of_k_points": [1.0, 0.99, 1.0, 1.0], "with_only_the_seven_nearest_put_down_to_the_array": 1.0, "with_the_array's_own_slowing": 0.99, "weight_kept_percent": 98, "on_the_dopant_percent": 4.7, "mostly_in_its_shell": "p", "on_the_replaced_atom_when_undoped_percent": 4.4}, "scattering_potential_for_electrons_eV_ang3": 7.0}, "TASK, a meta-GGA made for band gaps": {"k_mesh": "6×6×6, shifted off Γ", "spin": "It was run without spin.", "outcome": "It gives no free carriers.", "undoped_gap_eV": 0.756, "gap_change_eV": -0.087, "conduction_edge": {"shift_eV": -0.027, "weight_kept_percent": 98, "on_the_dopant_percent": 5.8}, "valence_edge": {"shift_eV": 0.06, "weight_kept_percent": 98, "on_the_dopant_percent": 7.0}, "gap_between_the_cell's_filled_and_empty_bands_at_the_k_points_run_eV": 0.669, "next_valleys": [{"band": "conduction", "at": "0.33 of the way from Γ to Z", "from_the_edge_when_undoped_eV": 0.254, "change_eV": 0.028}], "conduction_band_at_the_level_that_one_electron_for_each_dopant_would_reach": {"slope_over_the_undoped_band's": 1.0, "at_each_pair_of_k_points": [1.0, 1.0, 1.0, 1.0], "with_only_the_seven_nearest_put_down_to_the_array": 1.0, "with_the_array's_own_slowing": 1.0, "weight_kept_percent": 99, "on_the_dopant_percent": 4.8, "mostly_in_its_shell": "p", "on_the_replaced_atom_when_undoped_percent": 4.5}, "scattering_potential_for_electrons_eV_ang3": 10.0}, "LAK, a meta-GGA made for gaps and bonding": {"k_mesh": "6×6×6, shifted off Γ", "spin": "It was run without spin.", "outcome": "It gives no free carriers.", "undoped_gap_eV": 0.929, "gap_change_eV": -0.075, "conduction_edge": {"shift_eV": -0.014, "weight_kept_percent": 98, "on_the_dopant_percent": 6.0}, "valence_edge": {"shift_eV": 0.061, "weight_kept_percent": 97, "on_the_dopant_percent": 7.5}, "gap_between_the_cell's_filled_and_empty_bands_at_the_k_points_run_eV": 0.854, "next_valleys": [{"band": "conduction", "at": "0.33 of the way from Γ to Z", "from_the_edge_when_undoped_eV": 0.156, "change_eV": 0.016}], "conduction_band_at_the_level_that_one_electron_for_each_dopant_would_reach": {"slope_over_the_undoped_band's": 1.0, "at_each_pair_of_k_points": [0.99, 1.0, 1.0, 1.0], "with_only_the_seven_nearest_put_down_to_the_array": 1.0, "with_the_array's_own_slowing": 0.99, "weight_kept_percent": 98, "on_the_dopant_percent": 4.8, "mostly_in_its_shell": "p", "on_the_replaced_atom_when_undoped_percent": 4.4}, "scattering_potential_for_electrons_eV_ang3": 6.0}, "agreement": "The methods agree on the number of free carriers. At the undoped lattice the gap narrows in HSE06, r²SCAN, TASK and LAK."}, "repeat_in_a_second_code": {"method": "This case was drawn to be run in PBEsol in both VASP and Quantum ESPRESSO 7.5 (PseudoDojo's norm-conserving potentials, at 90 Ry), on the same structure and k-points. That tests the programs and potentials, and not the functional or our unfolding, since both take VASP's weights. Nor are these strains predictions, as the atoms aren't at rest in PBEsol.", "gap_change_eV": {"VASP": -0.066, "Quantum ESPRESSO": -0.065, "difference_percent": 2}, "conduction_band's_slope_over_the_undoped_one's": {"VASP": 0.999, "Quantum ESPRESSO": 0.999, "difference_percent": 0}, "scattering_potential_for_electrons_eV_ang3": {"VASP": 8, "Quantum ESPRESSO": 8, "difference_percent": 0}, "linear_strain_over_the_dopants'_density_ang3": {"VASP": 3.0, "Quantum ESPRESSO": 3.11, "difference_percent": 4}}, "run_times": ["PBEsol bands of the doped cell in Quantum ESPRESSO (32 atoms): 257 s on 32 vCPUs (AMD EPYC).", "PBEsol bands of the undoped cell in Quantum ESPRESSO (32 atoms): 286 s on 32 vCPUs (AMD EPYC)."]}